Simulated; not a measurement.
{"formula": "Na3La3PaS8", "space_group": "R-3m", "property": "refractive index and optical absorption", "method": {"name": "r²SCAN+rVV10 by independent particles, moved to HSE06's gap, without excitons, local fields, phonons or spin–orbit coupling", "program": "dft", "known_error": "We have no test on magnets, and in our tests on 54 other crystals with direct gaps over 1.2 eV, it missed the refractive index measured below the gap by 3% on average."}, "notes": ["Spin–orbit coupling, which is left out, splits a partly filled f shell, and may change the gap and this spectrum markedly.", "The onsets share the error of HSE06's gap. We have no test on such magnets, and in our tests on four magnetic dioxides of actinides HSE06 missed the measured gap by 0.3 eV on average.", "The remaining notes are on the crystal's structure and ground state.", "Few compounds of Pa have been made, so a missing competing phase is likelier than usual.", "A partly filled 5f shell has several states in r²SCAN, and a calculation can end in one that is up to 0.1 eV per atom above the lowest, with another gap and another ranking of the magnetic orders.", "r²SCAN puts the filled 5f levels of protactinium too high and the empty ones too low, so the real gap may be much wider than r²SCAN's.", "With spin–orbit coupling a gap in r²SCAN+rVV10 is usually too narrow, so it needn't be nearer the real one than the gap without.", "r²SCAN+rVV10 can choose the wrong magnetic order, or give one to a crystal that really has none."], "caution": "Some of these results are doubtful; see the notes after them.", "values": {"refractive_index_at_long_wavelengths": 2.18, "electronic_permittivity": 4.75, "refractive_index_at_589_nm": 2.24, "refractive_index_at_589_nm_by_polarisation": {"across c": 2.31, "along c": 2.11}, "birefringence_at_long_wavelengths": 0.167, "birefringence_at_589_nm": 0.192, "abbe_number": null, "onset_of_direct_absorption_at_1_per_μm_eV": 1.87, "onset_above_band_gap_eV": 0.19, "onset_of_direct_absorption_at_10_per_μm_eV": 4.57, "direct_absorption_at_589_nm_per_μm": 1.4, "efficiency_of_an_ideal_solar_cell_0.5_μm_thick_by_direct_absorption_percent": 19.8}, "structure": {"cell": {"a": 8.401, "c": 19.48}, "sites": [["Na", "9d", 0.5, 0, 0.5], ["La", "9e", 0.5, 0, 0], ["Pa", "3a", 0, 0, 0], ["S", "6c", 0, 0, 0.2538], ["S", "18h", 0.1582, 0.8418, 0.0765]], "relaxed_in": "r²SCAN+rVV10", "starting_structure": "a calculated one from the Alexandria database"}, "ground_state": {"method": "r²SCAN+rVV10", "program": "dft", "energy_above_hull_meV_per_atom": 50, "magnetic_order": "ferromagnetic", "kind_of_order_is_decided_in_this_method": false}, "notes_on_the_results": {"notes": ["Every transition is moved up by 1.20 eV, which makes the least direct gap 1.68 eV, as in HSE06. That is also its band gap.", "The transition across r²SCAN+rVV10's least direct gap, at Γ, is weak: its Kane energy 2|p|²/m is 0.02 eV, as a mean over polarisations (0.00 across c and 0.05 along c). The first transition at that point whose mean Kane energy is 1 eV or more lies 2.71 eV higher.", "Some polarisation reaches 1 per μm at 1.76 eV, and at 1.88 eV all of them do, a spread of 0.12 eV. By axis, it is first reached at 1.88 eV across c and 1.76 eV along c.", "Up to 9 eV, the mean ε₂, smoothed by 0.1 eV, has 5 peaks, of which the lowest in energy and the most prominent are 0.43 at 2.0 eV, 6.5 at 5.2 eV, 7.6 at 7.9 eV and 7.4 at 8.5 eV.", "Light of 589 nm lies above the direct gap, so the index there is the real part of a complex one, which we haven't tested and which can change fast with the wavelength. The mean index doesn't rise from 656 nm to 486, where it is 2.34 and 2.27, so it has no Abbe number.", "Sunlight (AM1.5G) offers 23.2 mA/cm² above the band gap of 1.68 eV, of which a film 500 nm thick on a mirror, with no reflection at its front, absorbs 15.7. With only the radiative loss of a perfect absorber with that gap, a film's efficiency would be 19.8%. That is as uncertain as the absorption near the edge.", "The shift exceeds the gap that it corrects, so the strength of the absorption near the edge is uncertain. Where that absorption is strong, the index is uncertain too, even at long wavelengths. In a magnet one shift for all transitions is crude, and those within an ion's own shell, which colour many such crystals, are missing. With Pa, spin–orbit coupling could lower the edge by anything from almost nothing to about 1.2 eV, and no value from this spectrum is corrected for that. If p, d or f levels of Pa form a band edge, spin–orbit coupling mixes them, which can brighten a weak or forbidden transition, though not one that parity forbids, and can shrink the spread between polarisations. r²SCAN+rVV10 misplaces the f levels of La and Pa, so the transitions from or to them are unreliable.", "The remaining notes are on the crystal's structure and ground state.", "The ground state's moments on protactinium are the spins alone, without the orbital moments that spin–orbit coupling brings. The real moments on protactinium, and their order, may be quite different, or they may vanish.", "The magnetic order is undecided, since the lowest states are too close to rank with confidence. The spins lie 8.1 Å or more apart and hardly couple, so they would be paramagnetic at all but the lowest temperatures.", "The gap depends on the order: in r²SCAN+rVV10 and on the same k-points, another state, with opposed spins and no net moment, has a gap that is 0.06 eV wider."]}, "run_times": {"this_property": ["HSE06 single point with band energies, 2 runs (15 atoms, 3×3×3 k-mesh, bands at 4 k-points, spin-polarised): 4.8 to 7.1 min each on 16 vCPUs (Intel Xeon).", "PBEsol+U single point, 6 runs (15 atoms, 9 k-points, spin-polarised): 16 s to 3.8 min each on 4 vCPUs (Intel Xeon), summing to 13 min.", "PBEsol+U search for the lowest filling of the orbitals (15 atoms, 9 k-points, spin-polarised, light settings): 5.3 min on 4 vCPUs (Intel Xeon).", "r²SCAN+rVV10 single point with independent-particle optics, 2 runs (15 atoms, 128 k-points, spin-polarised): 73 s (1 k-point for the optics, 68 empty bands) and 18 min (120 empty bands, k·p interpolation between the k-points) on 16 vCPUs (Intel Xeon).", "Together these used 9.5 vCPU-hours."]}}